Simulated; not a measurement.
{"reaction": "SrCl2 → SrCl + Cl", "what": "Loss of Cl from strontium dichloride as a radical, in the gas", "about": "Each species is calculated as one uncharged molecule in vacuum, in its lowest form found, whatever its form in a real solid, liquid or vapour. Molecules are chosen to fill series, and some have never been made.", "series": ["Loss of Cl from MCl2 as a radical, in the gas", "Loss of X from SrX2 as a radical, in the gas"], "method": {"program": "The DFT code, in Gaussian basis sets, with all electrons and scalar relativity (X2C).", "structures": "Shapes, conformers and spins were searched with the learned potential OrbMol-v2. The lowest few of each spin were then relaxed in PBE0-D3(BJ), which also gave the harmonic vibrations. That used x2c-TZVPPall on C and H, and the energies' basis on other atoms.", "energies": "Single points on those structures, each with a search for lower electronic states, in x2c-TZVPPall (quadruple zeta from K on) with added diffuse functions, and with no counterpoise correction. Open shells are unrestricted, and so is a singlet where that lowers it. Each species has the spin that is lowest in ωB97M-V, which is the main method. ωB97M(2) is a double hybrid.", "CCSD(T)": "On restricted Hartree–Fock orbitals, in x2c-TZVPPall, plus MP2's change on going to x2c-QZVPPall with added diffuse functions. Hf to Hg instead have cc-pwCVTZ-PP and cc-pwCVQZ-PP, with core potentials. The valence is correlated, with any shells just under it, and the rest is frozen. It isn't extrapolated to a complete basis.", "thermal_terms": "An ideal gas at 1 bar, of rigid rotors with PBE0-D3(BJ)'s unscaled harmonic vibrations. The entropy of modes under about 100 cm⁻¹ is damped by Grimme's formula. Only one conformer counts, so entropies and free energies of floppy molecules are rough. All the methods share these terms, and the spin–orbit shift.", "charges_and_bond_orders": "Intrinsic charges and spin populations come from the DFT code's own form of intrinsic atomic orbitals, and bond orders are Wiberg–Mayer indices in similar orbitals.", "spin_orbit_coupling": "Its shift is that of self-consistent two-component PBE0, in a triple-zeta basis with spin–orbit core potentials on heavy atoms. A light degenerate radical has its first-order lowering instead, and a free F, Cl or Br atom has its hydride's shift plus that lowering (an atom's from the DFT code's built-in PBE atom)."}, "check_against_measurements": "This reaction counts as unchecked, as the check had too few cases like it. On 36 measured main-group bond enthalpies (nearly all to H, halogens or alkyls, and none of them to Ga or In), ωB97M-V is off by a mean of 10 kJ/mol (3.1%), and passes the marks that were set beforehand.", "check_of_the_search": "Of 139 random reactions that were searched again, with 2.5 times the effort and other random starts, 0 of 263 species and 2 of 32 saddles came out over 4 kJ/mol lower. The largest fall in a barrier was 41 kJ/mol (13%). The reaction enthalpies moved by a mean of 0.1 kJ/mol (0.04%). That leaves out 1 whose repeat hadn't ended.", "products_less_reactants": {"enthalpy_at_298_K_kJ_per_mol": {"ωB97M-V": 482.9, "PBE0-D3(BJ)": 466.3, "r²SCAN-D4": 477.3, "ωB97M(2)": 462.6, "CCSD(T)": 466.1}, "agreement": "The 5 values agree on its sign. They span 20 kJ/mol, or 4% of ωB97M-V's.", "its_parts_kJ_per_mol": {"ωB97M-V electronic energy": 486.9, "spin–orbit shift": -3.6, "PBE0-D3(BJ) zero-point energy": -1.9, "heating to 298 K": 1.6}, "PBE0-D3(BJ)_entropy_at_298_K_J_per_mol_K": 111, "ωB97M-V_Gibbs_energy_at_1_bar_kJ_per_mol": {"298 K": 450, "500 K": 426, "700 K": 403}, "D3(BJ)_dispersion's_part_of_PBE0's_value_kJ_per_mol": 1.2}, "the_broken_bond_in_PBE0-D3(BJ)": {"ligand": "Cl", "distances_Å": {"Sr–Cl": 2.598}, "bond_order": 0.32, "relaxed_force_constant_N_per_m": 124, "ligand's_intrinsic_charge_e": -0.92, "ligand's_Bader_charge_e": -0.83, "electronic_energy_to_part_the_unrelaxed_fragments_kJ_per_mol": 469, "their_relaxation_afterwards_kJ_per_mol": {"the rest": 0, "the ligand": 0}}, "ceilings_on_the_rate": {"method": "A rough ceiling, as no path was searched: the equilibrium constant, times the rate at which the two products would rejoin if every collision of hard spheres 5 Å across did so, and at most kT/h. A barrier to rejoining, a change of spin or the need to line up makes the real rate lower, perhaps by powers of ten. It's the forward rate alone, in the high-pressure limit, so a small molecule at a reactor's pressure can be far slower, and a surface far faster. The rates aren't checked against measurements, and an error of 10 kJ/mol changes one 8-fold at 300 °C. The methods share their entropies, whose error can be tenfold too, and isn't in the spread.", "200 °C": {"log10_of_the_rate_per_s": {"ωB97M-V": -37.6, "PBE0-D3(BJ)": -35.7, "r²SCAN-D4": -36.9, "ωB97M(2)": -35.3, "CCSD(T)": -35.7}, "spread_across_methods_in_powers_of_ten": 2.2, "in_ωB97M-V": {"set_by": "the products' parting", "ΔH_kJ_per_mol": 483, "log10_of_the_prefactor_of_exp(−ΔH/RT)_per_s": 15.8}}, "300 °C": {"log10_of_the_rate_per_s": {"ωB97M-V": -28.3, "PBE0-D3(BJ)": -26.7, "r²SCAN-D4": -27.7, "ωB97M(2)": -26.4, "CCSD(T)": -26.7}, "spread_across_methods_in_powers_of_ten": 1.9, "in_ωB97M-V": {"set_by": "the products' parting", "ΔH_kJ_per_mol": 484, "log10_of_the_prefactor_of_exp(−ΔH/RT)_per_s": 15.8}}, "400 °C": {"log10_of_the_rate_per_s": {"ωB97M-V": -21.7, "PBE0-D3(BJ)": -20.4, "r²SCAN-D4": -21.3, "ωB97M(2)": -20.1, "CCSD(T)": -20.4}, "spread_across_methods_in_powers_of_ten": 1.6, "in_ωB97M-V": {"set_by": "the products' parting", "ΔH_kJ_per_mol": 484, "log10_of_the_prefactor_of_exp(−ΔH/RT)_per_s": 15.8}}}, "species": [{"species": "SrCl2", "name": "strontium dichloride", "formula": "Cl2Sr", "spin": "singlet", "starts_relaxed": {"by the learned potential": 8, "by DFT, until clearly higher": 3}, "in_PBE0-D3(BJ)": {"bonds_to_the_centre": [{"ligand": "Cl", "count": 2, "distances_Å": {"Sr–Cl": 2.598}, "bond_order": 0.32, "relaxed_force_constant_N_per_m": 124, "ligand's_intrinsic_charge_e": -0.92}], "angles_degrees": {"Cl–Sr–Cl": [149]}, "centre's_charge_e": {"intrinsic": 1.85, "Bader": 1.65}, "dipole_moment_D": 4.29, "highest_filled_level_eV": -7.93, "orbital_gap_eV": 5.83, "zero_point_energy_kJ_per_mol": 3.7, "entropy_at_298_K_J_per_mol_K": 307, "strongest_harmonic_infrared_bands_[cm⁻¹,km/mol]": [[274, 9], [317, 155]], "atoms_Å": "Sr 0.000 0.000 0.000; Cl -2.420 -0.085 0.942; Cl 1.869 -1.067 -1.457"}}, {"species": "SrCl", "name": "strontium monochloride", "formula": "ClSr", "spin": "doublet", "⟨S²⟩_in_ωB97M-V": 0.75, "starts_relaxed": {"by the learned potential": 8, "by DFT, until clearly higher": 1}, "in_PBE0-D3(BJ)": {"bonds_to_the_centre": [{"ligand": "Cl", "count": 1, "distances_Å": {"Sr–Cl": 2.567}, "bond_order": 0.32, "relaxed_force_constant_N_per_m": 135, "ligand's_intrinsic_charge_e": -0.95}], "centre's_charge_e": {"intrinsic": 0.95, "Bader": 0.83}, "centre's_intrinsic_spin_population": 0.95, "dipole_moment_D": 4.46, "highest_filled_level_eV": -4.14, "orbital_gap_eV": 2.07, "zero_point_energy_kJ_per_mol": 1.8, "entropy_at_298_K_J_per_mol_K": 252, "strongest_harmonic_infrared_bands_[cm⁻¹,km/mol]": [[301, 46]], "atoms_Å": "Sr 0.000 0.000 0.000; Cl -2.126 0.667 1.273"}}, {"species": "Cl", "name": "chlorine atom", "formula": "Cl", "smiles": "[Cl]", "spin": "doublet", "⟨S²⟩_in_ωB97M-V": 0.752}], "run_times": ["search over shapes, conformers and spins, with the learned potential OrbMol-v2, 2 runs (2 to 3 atoms): 10 to 13 s each on 4 vCPUs (AMD EPYC).", "PBE0-D3(BJ) relaxations and vibrations, in the DFT code, 3 runs (1 to 3 atoms): 5 to 84 s each on 4 vCPUs (AMD EPYC, Intel Xeon).", "single points in four functionals, with PBE0's charges and bond orders, in the DFT code, 3 runs (1 to 3 atoms): 7 to 55 s each on 4 vCPUs (AMD EPYC, Intel Xeon).", "PBE0 single points without and with spin–orbit coupling, in the DFT code, 3 runs (2 to 3 atoms): 3 to 27 s each on 4 vCPUs (AMD EPYC).", "CCSD(T) in a triple-zeta basis, and MP2 in a quadruple-zeta one, in the DFT code (3 atoms): 17 s on 8 vCPUs (AMD EPYC).", "CCSD(T) in a triple-zeta basis, and MP2 in a quadruple-zeta one, in the DFT code, 2 runs (1 to 2 atoms): 4 to 27 s each on 4 vCPUs (AMD EPYC).", "PBE0-D3(BJ) single points of the two unrelaxed fragments, in the DFT code (2 atoms): 10 s on 4 vCPUs (AMD EPYC)."]}